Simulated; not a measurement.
{"formula": "La2CuInSe4", "space_group": "Cmcm", "property": "orbital make-up of the electronic states", "method": {"name": "r²SCAN+rVV10, with Löwdin's projections of the states", "program": "our DFT code", "known_error": "In our tests on 61 crystals, our DFT code and VASP agreed within 0.05 eV on a centre and 1 point on a share nine times in ten, but another choice of orbitals often changes a share by 10 to 60% of itself, and typically moves a centre by 0.1 eV, or by 0.3 for an early metal's d and 0.7 for a metal's p."}, "notes": ["Our DFT code projects the states on free atoms' orbitals, made orthogonal by Löwdin's method, and our own script averages over energy, so counts and shares are approximate.", "A shell's centre is the mean energy of the middle 80% of its filled states, over all its element's atoms, and its marks are the means around their 10% and 90% points. Its count includes its share of the bonds, so a formally empty shell has one too.", "Energies are from the valence-band top, and states are counted down to −12 eV, or −17 for La 5d, In 5s, In 5p and Se 4p. A shell may have gaps between its marks, so its centre is a mean and needn't be a level. Weight in a distant band can pull a mark far out, and the centre too.", "The shares of the highest filled and the lowest empty state are means over any states that are degenerate with them. Those within 0.3 eV can differ, since a flatter band nearby can outweigh that state.", "The rest of the states lies in shells that aren't named, such as most elements' outer s, or in no orbital, as between the atoms. Most metals' empty p shells aren't projected on, so their neighbours' counts and shares take in part of that weight.", "The d shell of La is wide enough to take in part of the neighbours' states, so its weight in the filled states can be too high.", "The f shell of La is empty in the free atom, so its count is mixed in from other states, and its weight in the filled states depends much on the projection.", "r²SCAN puts the empty f levels of La too low, so their share of the lowest empty states can be too high.", "These states are calculated without spin–orbit coupling, which would split In 5p and Se 4p.", "The remaining notes are on the crystal's structure and ground state.", "r²SCAN+rVV10 puts Cu's and Ag's filled d levels too high, so such a compound's gap is typically 0.6 to 1.1 eV too narrow, and can close."], "values": {"filled_shells": {"La 5d": {"electrons_per_atom": 1.8, "centre_eV": null, "lower_mark_eV": null, "upper_mark_eV": -1.2}, "La 4f": {"electrons_per_atom": 0.2, "centre_eV": -1.71, "lower_mark_eV": -3.3, "upper_mark_eV": -0.6}, "Cu 3d": {"electrons_per_atom": 9.7, "centre_eV": -1.89, "lower_mark_eV": -3.3, "upper_mark_eV": -0.8}, "In 5s": {"electrons_per_atom": 1.9, "centre_eV": -3.09, "lower_mark_eV": -5.1, "upper_mark_eV": -0.7}, "In 5p": {"electrons_per_atom": 0.9, "centre_eV": null, "lower_mark_eV": null, "upper_mark_eV": -1.5}, "Se 4p": {"electrons_per_atom": 4.7, "centre_eV": -2.64, "lower_mark_eV": -4.3, "upper_mark_eV": -1.0}}, "shares_within_0.3_eV_of_the_valence_band_top_percent": {"Se 4p": 46, "Cu 3d": 25, "In 5s": 15, "La 5d": 6, "La 4f": 3, "In 5p": 1, "the rest": 5}, "shares_within_0.3_eV_of_the_conduction_band_bottom_percent": {"La 5d": 75, "Se 4p": 9, "La 4f": 8, "In 5p": 2, "Cu 3d": 1, "the rest": 5}, "shares_of_the_highest_filled_state_percent": {"Se 4p": 50, "Cu 3d": 24, "In 5s": 16, "La 5d": 3, "La 4f": 2, "the rest": 6}, "shares_of_the_lowest_empty_state_percent": {"La 5d": 80, "Se 4p": 6, "La 4f": 5, "In 5p": 4, "Cu 3d": 1, "the rest": 4}}, "structure": {"cell": {"a": 4.247, "b": 14.494, "c": 14.606}, "sites": [["La", "8f", 0, 0.3649, 0.0628], ["Cu", "4c", 0, 0.8403, 0.25], ["In", "4c", 0, 0.107, 0.25], ["Se", "4a", 0, 0, 0], ["Se", "4c", 0, 0.4354, 0.25], ["Se", "8f", 0, 0.2668, 0.6197]], "relaxed_in": "r²SCAN+rVV10", "starting_structure": "a calculated one from the Open Quantum Materials Database"}, "ground_state": {"method": "r²SCAN+rVV10", "program": "our DFT code", "energy_above_hull_meV_per_atom": 115, "magnetic_order": "none"}, "notes_on_the_results": {"notes": ["Part of La 5d lies far down, among the s bands, which pull its lower mark down to −11.1 eV, and can pull its centre too, which comes out at −3.46 eV, so neither is given as a value.", "Part of In 5p lies far down, among the s bands, which pull its lower mark down to −12.6 eV, and can pull its centre too, which comes out at −4.16 eV, so neither is given as a value."]}, "run_times": {"this_property": ["Our DFT code, r²SCAN+rVV10 single point with density of states (16 atoms, 147 k-points, 784-point k-mesh for the density of states): 83 s on 16 vCPUs (AMD EPYC)."]}}